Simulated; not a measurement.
{"formula": "Ga4As3P", "space_group": "P-43m", "property": "second-order optical susceptibility", "method": {"name": "r²SCAN perturbation theory to third order, for the electrons at low frequency with the ions held", "program": "The DFT code, with our own scripts for the figures over directions", "known_error": "In our tests on CdTe, ZnGeP₂, GaAs and ZnO, whose gaps in r²SCAN are under 1.5 eV, the largest entries were 1.2, 1.2, 1.35 and 3.2 times those measured with infrared light (ZnO's by Zu et al., arXiv:2304.14532), and a smaller entry was far rougher."}, "notes": ["The response has local fields but no excitons, and keeps r²SCAN's own gap, which is about 1.3 eV on its k-mesh, though a mesh can miss the band edges.", "d is half of χ⁽²⁾, in Voigt's notation with x, y and z along a, b and c. Symmetry, and Kleinman's at low frequency, gives the entries that aren't listed, and all change sign in the inverted crystal.", "A powder's d is Kurtz and Perry's root mean square over orientations, which ignores phase matching. The largest d is a size, without its sign.", "A direction in square brackets is a lattice vector's.", "The remaining notes are on the crystal's structure and ground state.", "The gap in r²SCAN is typically 20 to 30% too narrow, by our tests."], "structure": {"cell": {"a": 5.611}, "sites": [["Ga", "4e", 0.2457, 0.2457, 0.2457], ["As", "3c", 0, 0.5, 0.5], ["P", "1a", 0, 0, 0]], "relaxed_in": "r²SCAN", "starting_structure": "an ordered model of a disordered alloy, made by putting other elements into a structure from the Materials Project or the Crystallography Open Database and relaxing it with the learned potential PET-OMat"}, "values": {"powder_d_pm_per_V": 70.5, "largest_d_with_pump_and_harmonic_polarised_alike_pm_per_V": 96.4, "light_polarised_for_that_d": "along [111]", "d_pm_per_V": {"d14": -83.5}, "refractive_index": 3.305, "miller_ratio_pm_per_V": 0.072}, "measured": ["Measured on GaAs0.75P0.25 (alloy): refractive index 3.31 (polycrystal, at 1030 nm, 87 K, Se- or Te-doped, n~1e18 cm-3).", "Measured on GaAs0.75P0.25 (alloy): refractive index 3.45 (polycrystal, at 780 nm, 87 K, Se- or Te-doped, n~1e18 cm-3)."], "ground_state": {"method": "r²SCAN", "program": "dft", "energy_above_hull_meV_per_atom": 5, "magnetic_order": "none"}, "notes_on_the_results": {"notes": ["Miller's ratio is the powder's d over the cube of the mean linear susceptibility. The run bounds its own numerical error at 0.76 pm/V in an entry of d."]}, "run_times": {"this_property": ["r²SCAN DFPT Raman tensors and χ⁽²⁾ with their ground state (8 atoms, 4×4×4 k-mesh, 10×10×10 k-mesh for the density and further k-points of its own for the field's response): 1.8 min on 16 vCPUs (AMD EPYC)."]}}